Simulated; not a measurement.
{"formula": "RbAu5", "space_group": "P6/mmm", "property": "surface energy and work function", "of": {"face": "(1 0 -1 0)", "terminations": ["RbAu, with Au at 1.69 Å beneath it as cut", "Au, with 2 Au at 0.84 Å beneath it as cut"]}, "method": {"name": "r²SCAN on a slab", "program": "dft", "known_error": "In our r²SCAN tests, work functions were 0.2 eV too low on average and up to 0.7 (37 faces of 16 crystals), and five elements' mean surface energies within 21% of measurement; compounds' are untested."}, "notes": ["The surface stress is rough: in our test on one face of a metal, it went from 0.8 to 1.9 N/m with the mesh and the thickness.", "The cut breaks 26.9 Rb–Au (3.37 to 3.68 Å) and 19.2 Au–Au (2.80 to 3.37 Å) bonds per nm², for the two new faces together.", "The slab's two sides differ, so its energy and stress are their means, and any pair of numbers is in the order of the terminations.", "The slab is bare and stoichiometric. A learned potential (PET-OMat) chose its cut and starting positions, from which r²SCAN relaxed it, with its middle held. A reconstruction may have been missed, and no other thickness was tried.", "The values leave out spin–orbit coupling."], "values": {"mean_surface_energy_J_per_m2": 0.69, "work_function_eV": [3.0, 5.08], "mean_tensile_surface_stress_averaged_over_directions_N_per_m": 1.0, "outer_atoms_move_out_from_slab_middle_A": [{"Rb": 0.33, "Au": -0.03}, {"Au": -0.23}]}, "structure": {"cell": {"a": 5.843, "c": 4.461}, "sites": [["Rb", "1a", 0, 0, 0], ["Au", "2c", "1/3", "2/3", 0], ["Au", "3g", 0.5, 0, 0.5]], "relaxed_in": "r²SCAN", "starting_structure": "a measured one from the Crystallography Open Database", "slab": {"atoms": 18, "thickness_A": 15.2, "surface_cell": {"a": 4.46, "b": 5.84, "gamma": 90.0}}}, "ground_state": {"method": "r²SCAN", "program": "dft", "energy_above_hull_meV_per_atom": 0, "magnetic_order": "none"}, "notes_on_the_results": {"notes": ["Another cut of this face gives 0.71 J/m²."]}, "run_times": {"this_property": ["The learned potential PET-OMat, first guess at the structure, which DFT may not use (6 atoms): 8 s on 4 vCPUs (AMD EPYC).", "The learned potential PET-OMat, screening and relaxations of candidate slabs, 3 runs (at most 112 atoms): from 40 s (1 face) to 3.4 min (12 faces) on 16 vCPUs (Intel Xeon), summing to 5.2 min.", "r²SCAN relaxation in a fixed cell, 6 runs (cell with vacuum): from 28 s (18 atoms, 63 k-points, 4 steps) to 3.7 min (48 atoms, 28 k-points, 4 steps) on 16 vCPUs (Intel Xeon), summing to 12 min.", "r²SCAN single point, 9 runs: from 22 s (12 atoms, 900 k-points) to 6.5 min (48 atoms, 60 k-points, cell with vacuum) on 16 vCPUs (Intel Xeon), summing to 26 min.", "r²SCAN single point, 2 runs (6 atoms): 2.2 min (1,690 k-points) and 2.4 min (1,728 k-points) on 4 vCPUs (Intel Xeon).", "Together these used 12 vCPU-hours.", "These runs were for 6 cuts of its faces together."]}}